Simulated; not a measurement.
{"formula": "RbAsF6", "space_group": "R-3", "property": "large polarons", "method": {"name": "r²SCAN, by Fröhlich's model and Feynman's solution of it, from the band masses, the Born charges and the vibrations at Γ", "program": "dft", "known_error": "In our tests on six simple semiconductors and halides, the electrons' coupling lay within 20% of the value that follows from measurements in five (listed by Devreese, arXiv:cond-mat/0004497) and was half of it in CuCl (whose measured phonon we took from memory), and holes, edges of d or f bands and compounds of Pb, Bi or Po weren't tested."}, "notes": ["Spin–orbit coupling is left out. Where an edge is made of the levels of As, other than s levels, it can change that carrier's mass severalfold, and the other values change with the mass.", "Masses are in electron masses, at the polar phonons' energy from each band edge, and α is the Fröhlich coupling. The model leaves out short-range forces, which can trap a carrier whatever its α.", "Here k is in the reciprocal vectors of the cell that is given.", "The remaining notes are on the crystal's structure and ground state.", "The gap of a halide in r²SCAN is typically 25 to 35% too narrow, by our tests."], "values": {"electron_frohlich_coupling": 6.42, "electron_polaron_binding_meV": null, "electron_polaron_mass_m_e": null, "hole_frohlich_coupling": 30.2, "hole_polaron_binding_meV": null, "hole_polaron_mass_m_e": null, "mean_longitudinal_polar_phonon_meV": 29}, "structure": {"cell": {"a": 7.459, "c": 7.481}, "sites": [["Rb", "3a", 0, 0, 0], ["As", "3b", 0, 0, 0.5], ["F", "18f", 0.0612, 0.2126, 0.6357]], "relaxed_in": "r²SCAN", "starting_structure": "a calculated one from the Materials Project"}, "ground_state": {"method": "r²SCAN", "program": "dft", "energy_above_hull_meV_per_atom": 0, "magnetic_order": "none"}, "notes_on_the_results": {"notes": ["ε∞ is 1.97 and ε₀ is 4.58, and 1/ε∞ − 1/ε₀, as a mean over directions, is 0.289. The longitudinal polar modes that screen most lie between 13 and 90 meV. One mean stands for them only roughly.", "Electrons, at Γ: the conductivity mass is 0.87, and α uses ⟨√m⟩² = 0.87. Summed over the polar modes, α is 6.42, and with a mean phonon of 29 meV the length √(ħ/2mω) is 12.3 Å. The polaron is bound by 209 meV, and its mass is 8.1. The polaron's binding and mass count as no value, since so strongly coupled a carrier may well trap itself and hop, which a large polaron's model doesn't describe.", "Holes, at Γ: the conductivity mass is 19, and α uses ⟨√m⟩² = 19. Summed over the polar modes, α is 30.16, and with a mean phonon of 29 meV the length √(ħ/2mω) is 2.6 Å. The polaron is bound by 2850 meV, and its mass is 310000. The polaron's binding and mass count as no value, since so strongly coupled a carrier may well trap itself and hop, which a large polaron's model doesn't describe. Another valley at the zone-boundary point k = (0.5, 0.5, 0), 0.06 eV further from the gap, is left out."]}, "run_times": {"this_property": ["r²SCAN DFPT Γ-point phonons, permittivity and Born charges with their ground state (8 atoms, 81 k-points, further k-points of its own for the field's response): 8 s on 16 vCPUs (AMD EPYC).", "r²SCAN single point with band energies, 4 runs (8 atoms, 81 k-points): from 3 s (bands at 7 k-points) to 6 s (bands at 77 k-points) on 4 vCPUs (AMD EPYC), summing to 16 s.", "Together these used 3.2 vCPU-minutes."]}}